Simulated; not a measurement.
{"formula": "ScHf3As4", "space_group": "I4/mmm", "property": "electric field gradients and quadrupole couplings", "method": {"name": "r²SCAN", "program": "dft", "known_error": "In our tests on 74 crystals, 83 quadrupole couplings of various elements lay typically 10% from the measured ones, and within 25% four times in five, though small ones can be far off."}, "notes": ["The gradients are for atoms at rest. Vzz is the tensor's principal value of largest size. A coupling is the size of eQVzz/h, for the isotope's tabulated quadrupole moment Q (Stone, IAEA, INDC(NDS)-0833, 2021). A site's number counts its element's sites in the structure's order.", "Spin–orbit coupling is left out, which can move the gradients at and beside Hf. In our tests it moved some heavy elements' by next to nothing, and Bi's in Bi₂Se₃ by over half."], "caution": "Some of these results are doubtful; see the notes after them.", "values": {"sites": {"Sc": {"Vzz_1e21_V_per_m2": 0.44, "asymmetry": 0.0, "isotope": "45Sc", "quadrupole_coupling_size_MHz": 2.32, "highest_NQR_line_MHz": 0.496}, "Hf1": {"Vzz_1e21_V_per_m2": -1.2, "asymmetry": 0.0, "isotope": "177Hf", "quadrupole_coupling_size_MHz": 97.6, "highest_NQR_line_MHz": 20.9}, "Hf2": {"Vzz_1e21_V_per_m2": -1.26, "asymmetry": 0.0, "isotope": "177Hf", "quadrupole_coupling_size_MHz": 103, "highest_NQR_line_MHz": 22.1}, "As1": {"Vzz_1e21_V_per_m2": -0.74, "asymmetry": 0.63, "Vzz_axis": "at right angles to c (towards a neighbouring Sc)", "isotope": "75As", "quadrupole_coupling_size_MHz": 5.54, "highest_NQR_line_MHz": 2.95}, "As2": {"Vzz_1e21_V_per_m2": -0.16, "asymmetry": 0.0, "Vzz_axis": "along c (along its bonds to Hf and Sc)", "isotope": "75As", "quadrupole_coupling_size_MHz": 1.18, "highest_NQR_line_MHz": 0.59}}}, "structure": {"cell": {"a": 5.412, "c": 10.812}, "sites": [["Sc", "2a", 0, 0, 0], ["Hf", "2b", 0, 0, 0.5], ["Hf", "4d", 0, 0.5, 0.25], ["As", "4c", 0, 0.5, 0], ["As", "4e", 0, 0, 0.2491]], "relaxed_in": "r²SCAN", "starting_structure": "a calculated one from the Alexandria database"}, "ground_state": {"method": "r²SCAN", "program": "dft", "energy_above_hull_meV_per_atom": 48, "magnetic_order": "none"}, "notes_on_the_results": {"notes": ["By Löwdin's projections, As1's p orbital along the axis of Vzz holds 1.34 electrons, and the two across it 1.33 each on average; As2's p orbital along the axis of Vzz holds 1.32 electrons, and the two across it 1.32 each on average. These counts move charge from anions to cations, so they compare only between sites with like neighbours, and to about 0.03 electron. In our tests an imbalance of under 0.2 electron followed the gradient poorly.", "At Sc, Hf1 and Hf2, a coarser mesh of k-points may change the gradient by up to a quarter, or by 0.04 × 10²¹ V/m² where it is small."]}, "run_times": {"this_property": ["r²SCAN single point with electric field gradients (8 atoms, 15×15×15 k-mesh): 14 s on 16 vCPUs (AMD EPYC).", "r²SCAN single point with electric field gradients (8 atoms, 1,152 k-points): 28 s on 4 vCPUs (AMD EPYC).", "r²SCAN single point (8 atoms, 600 k-points): 27 s on 4 vCPUs (AMD EPYC).", "Together these used 7.4 vCPU-minutes."]}}